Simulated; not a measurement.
{"formula": "EuPdSbO6", "space_group": "P-31c", "property": "magnetic ground state among collinear orders", "method": {"name": "r²SCAN", "program": "dft", "known_error": "On compounds whose moments are Eu's in our tests, it told rightly whether a magnet has a net moment or is an antiferromagnet in 40 of 65, gave a net moment to 25 of the 51 antiferromagnets, and gave moments to all 6 that have no magnetic order. Its competing phases and elements may have used any of our builds. Put on one zero, their energies agreed within 0.13 meV per atom in nine of ten, but about one magnetic run in fifty ended in another state."}, "notes": ["The moments are spins alone, and a site's is that within a sphere whose radius is about 0.4 of its atom's shortest bond.", "The values with spin–orbit coupling rest on a further run, with no atom moved and the spins started along c. All the others leave it out.", "r²SCAN puts Eu's filled 4f levels too high, which narrows the gap of a compound of divalent Eu or closes it, and its volume can be 5% too small. It also binds trivalent Eu too weakly, by about 0.6 eV for each Eu atom beyond its usual error, in our test against measurement.", "Beside the open 4f shell of trivalent Ce, Eu or Yb, the gap in r²SCAN usually opens at the 4f levels, and was 4 to 8 times too narrow in our tests on five oxides."], "caution": "Some of these results are doubtful; see the notes after them.", "structure": {"cell": {"a": 5.204, "c": 10.031}, "sites": [["Eu", "2b", 0, 0, 0], ["Pd", "2c", "1/3", "2/3", 0.25], ["Sb", "2d", "2/3", "1/3", 0.25], ["O", "12i", 0.0008, 0.3622, 0.6408]], "relaxed_in": "r²SCAN", "starting_structure": "a guess, made by putting other elements into another crystal's structure, and relaxing or resizing it with learned potentials"}, "values": {"magnetic_order": "ferromagnetic", "kind_of_order_is_decided_in_this_method": false, "net_moment_μB_per_formula_unit": 6.0, "magnetisation_T": 0.59, "site_moments_μB": {"Eu": 6.0, "O": -0.03}, "with_spin_orbit": {"sizes_of_spin_moments_μB": {"Eu": 5.97}, "net_spin_moment_μB_per_formula_unit": 5.98}, "without_it_on_the_same_k_points": {"sizes_of_spin_moments_μB": {"Eu": 6.0}, "net_spin_moment_μB_per_formula_unit": 6.0}, "list_of_orders_from_another_structure_or_filling": [{"order": "spins opposed in half of the Eu–Eu pairs at 4.98 Å and 2/3 at 5.22 Å", "energy_meV_per_magnetic_atom": -130}, {"order": "spins opposed in none of the Eu–Eu pairs at 4.98 Å and 2/3 at 5.22 Å", "energy_meV_per_magnetic_atom": -129}, {"order": "spins opposed in all of the Eu–Eu pairs at 4.98 Å and 2/3 at 5.22 Å", "energy_meV_per_magnetic_atom": -129}, {"order": "parallel spins", "energy_meV_per_magnetic_atom": 0}]}, "ground_state": {"method": "r²SCAN", "program": "dft", "energy_above_hull_meV_per_atom": 0}, "notes_on_the_results": {"notes": ["Opposed spins lay about as low or lower in the rougher runs, and that order may not have been relaxed in the structure by which parallel spins then gained, so the kind of order isn't decided.", "By their coarse meshes of k-points, the list's energies can be several meV off.", "Its Eu has a moment of about 6 μB, which marks it as trivalent, or nearly so. The real trivalent ion has no moment in its ground state, since its orbital moment, which is left out here, cancels its spin. r²SCAN also puts its one empty majority-spin 4f level at or just above the Fermi level, which closes any real gap or makes it far too narrow.", "This is the lowest state found from eight collinear starts. The list's distances and energies, per Eu, are from rougher runs with fewer k-points, on the structure to which parallel spins first relaxed. With the two compared states relaxed and with the full k-points, the best other state lies 1.4 meV per Eu higher. The list leaves out further states, from +11.1 up. In the list, the state at 0 is a metal.", "Parallel spins gain 126 meV per Eu by a distortion that changes the crystal's symmetry, to which an opposed order led, and the comparison allows for that. Much of that gain may come from another filling of the f orbitals, and not from the atoms' moves.", "A distortion to a lower symmetry strains the crystal by up to 0.3% and shifts atoms by up to 0.01 Å, which is averaged out in the structure that is given.", "The list is from before parallel spins gained 126 meV per Eu, so its differences hold much of that gain, and aren't couplings of the spins."]}}